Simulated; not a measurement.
{"series": "Core levels of the products of the adsorption of RuO4 on the hydroxylated (100) faces of Si and Ge", "what_changes": "the share of Ge", "about": "These values are gathered from the members' own records, and the series may have further members that aren't given here. A pair of members is compared in the methods that have both. The methods disagree on it if two put it in opposite orders, each by more than any stated margin, and it's otherwise too close to tell if one is within that margin. Signs are counted likewise. A percentage is null where the mean size is within the margin. Agreement between methods doesn't show that they're right.", "quantities": [{"quantity": "Ru 3d5/2 binding energy from the clean face's vacuum level, in eV", "methods_and_checks": ["Plane-wave PAW DFT in VASP 6.6.1, as the difference of total energies with and without a core hole, corrected on a surface for the hole's periodic images. Each functional takes the same structure, which r²SCAN+rVV10 in our DFT code relaxed, mostly from a learned potential's proposal. Each element's binding energies are tied to one measured line, so the functionals' agreement on their size shows little, and it's their changes between members that test them. The runs have a frozen core, and on our test molecules r²SCAN's 2p shifts of Al, Si, P and S were on average 6 to 7% larger than all-electron PySCF's, by up to 0.6 eV, and some metals' were off by as large a share or more. A small shift whose initial- and final-state parts nearly cancel can be off by a larger one. A member with unlike atoms of an element gives the sort that its note names. Unless the quantity names an element, that atom can be of another element from one member to the next, as the one that binds comes first. Outside metals each face has its own zero, its vacuum level, so a change of binding energy between faces includes that of their potentials, and spectra wouldn't show it as it stands. Members can differ in their site and coverage, and their own records have the known errors."], "members": [{"member": "Si(100)-(2×1), with one OH and one H on each dimer, and every OH on the same side of the row", "note": "3d5/2 of Ru in O3Ru, bonded to 3 O, and to Si of the surface; its own record has a doubt; its sort is unchecked against measurements. Its energy was slow to settle, probably as electrons drifted into a level that the hole pulls down, so every functional's value may include some or all of that transfer.", "r²SCAN": 283.82, "HSE06": 283.81, "PBEsol": 283.64}, {"member": "Si₀.₅Ge₀.₅(100), with OH on each dimer's Si and H on its Ge, on alternate sides of the row", "note": "3d5/2 of Ru in O3Ru, bonded to 3 O, and to Ge of the surface; its own record has a doubt; its sort is unchecked against measurements. Its energy was slow to settle, probably as electrons drifted into a level that the hole pulls down, so every functional's value may include some or all of that transfer.", "r²SCAN": 285.84, "HSE06": 286.24, "PBEsol": 285.49}, {"member": "Ge(100)-(2×1), with one OH and one H on each dimer, and every OH on the same side of the row", "note": "3d5/2 of Ru in HO4Ru, bonded to 4 O; its own record has a doubt; its sort is unchecked against measurements. Its energy was slow to settle, probably as electrons drifted into a level that the hole pulls down, so every functional's value may include some or all of that transfer.", "r²SCAN": 287.23, "HSE06": 287.71, "PBEsol": 286.82}], "agreement": {"margin": 0.1, "all methods": {"on_each_member's_sign": {"agree": 3, "disagree": 0}, "on_each_pair's_order": {"agree": 3, "disagree": 0}}, "HSE06 against r²SCAN": {"on_each_member's_sign": {"agree": 3, "disagree": 0}, "on_each_pair's_order": {"agree": 3, "disagree": 0}, "mean_difference": 0.29, "mean_absolute_difference_as_percent_of_the_mean_size": 0.1, "mean_absolute_difference_in_changes_between_members_as_percent_of_their_mean_size": 14.4}, "PBEsol against r²SCAN": {"on_each_member's_sign": {"agree": 3, "disagree": 0}, "on_each_pair's_order": {"agree": 3, "disagree": 0}, "mean_difference": -0.313, "mean_absolute_difference_as_percent_of_the_mean_size": 0.1, "mean_absolute_difference_in_changes_between_members_as_percent_of_their_mean_size": 6.7}}}, {"quantity": "shift from free RuO4's Ru bonded to 4 O, in eV", "methods_and_checks": ["Plane-wave PAW DFT in VASP 6.6.1, as the difference of total energies with and without a core hole, corrected on a surface for the hole's periodic images. Each functional takes the same structure, which r²SCAN+rVV10 in our DFT code relaxed, mostly from a learned potential's proposal. Each element's binding energies are tied to one measured line, so the functionals' agreement on their size shows little, and it's their changes between members that test them. The runs have a frozen core, and on our test molecules r²SCAN's 2p shifts of Al, Si, P and S were on average 6 to 7% larger than all-electron PySCF's, by up to 0.6 eV, and some metals' were off by as large a share or more. A small shift whose initial- and final-state parts nearly cancel can be off by a larger one. A member with unlike atoms of an element gives the sort that its note names. Unless the quantity names an element, that atom can be of another element from one member to the next, as the one that binds comes first. Outside metals each face has its own zero, its vacuum level, so a change of binding energy between faces includes that of their potentials, and spectra wouldn't show it as it stands. Members can differ in their site and coverage, and their own records have the known errors."], "members": [{"member": "Si(100)-(2×1), with one OH and one H on each dimer, and every OH on the same side of the row", "note": "3d5/2 of Ru in O3Ru, bonded to 3 O, and to Si of the surface; counted from free RuO4's Ru bonded to 4 O; its own record has a doubt; its sort is unchecked against measurements. Its energy was slow to settle, probably as electrons drifted into a level that the hole pulls down, so every functional's value may include some or all of that transfer.", "r²SCAN": -11.84, "HSE06": -12.4, "PBEsol": -11.2}, {"member": "Si₀.₅Ge₀.₅(100), with OH on each dimer's Si and H on its Ge, on alternate sides of the row", "note": "3d5/2 of Ru in O3Ru, bonded to 3 O, and to Ge of the surface; counted from free RuO4's Ru bonded to 4 O; its own record has a doubt; its sort is unchecked against measurements. Its energy was slow to settle, probably as electrons drifted into a level that the hole pulls down, so every functional's value may include some or all of that transfer.", "r²SCAN": -9.81, "HSE06": -9.97, "PBEsol": -9.36}, {"member": "Ge(100)-(2×1), with one OH and one H on each dimer, and every OH on the same side of the row", "note": "3d5/2 of Ru in HO4Ru, bonded to 4 O; counted from free RuO4's Ru bonded to 4 O; its own record has a doubt; its sort is unchecked against measurements. Its energy was slow to settle, probably as electrons drifted into a level that the hole pulls down, so every functional's value may include some or all of that transfer.", "r²SCAN": -8.42, "HSE06": -8.5, "PBEsol": -8.03}], "agreement": {"margin": 0.1, "all methods": {"on_each_member's_sign": {"agree": 3, "disagree": 0}, "on_each_pair's_order": {"agree": 3, "disagree": 0}}, "HSE06 against r²SCAN": {"on_each_member's_sign": {"agree": 3, "disagree": 0}, "on_each_pair's_order": {"agree": 3, "disagree": 0}, "mean_difference": -0.267, "mean_absolute_difference_as_percent_of_the_mean_size": 2.7, "mean_absolute_difference_in_changes_between_members_as_percent_of_their_mean_size": 14.0}, "PBEsol against r²SCAN": {"on_each_member's_sign": {"agree": 3, "disagree": 0}, "on_each_pair's_order": {"agree": 3, "disagree": 0}, "mean_difference": 0.493, "mean_absolute_difference_as_percent_of_the_mean_size": 4.9, "mean_absolute_difference_in_changes_between_members_as_percent_of_their_mean_size": 7.3}}}, {"quantity": "O 1s binding energy from the clean face's vacuum level, in eV", "methods_and_checks": ["Plane-wave PAW DFT in VASP 6.6.1, as the difference of total energies with and without a core hole, corrected on a surface for the hole's periodic images. Each functional takes the same structure, which r²SCAN+rVV10 in our DFT code relaxed, mostly from a learned potential's proposal. Each element's binding energies are tied to one measured line, so the functionals' agreement on their size shows little, and it's their changes between members that test them. The runs have a frozen core, and on our test molecules r²SCAN's 2p shifts of Al, Si, P and S were on average 6 to 7% larger than all-electron PySCF's, by up to 0.6 eV, and some metals' were off by as large a share or more. A small shift whose initial- and final-state parts nearly cancel can be off by a larger one. A member with unlike atoms of an element gives the sort that its note names. Unless the quantity names an element, that atom can be of another element from one member to the next, as the one that binds comes first. Outside metals each face has its own zero, its vacuum level, so a change of binding energy between faces includes that of their potentials, and spectra wouldn't show it as it stands. Members can differ in their site and coverage, and their own records have the known errors."], "members": [{"member": "Si(100)-(2×1), with one OH and one H on each dimer, and every OH on the same side of the row", "note": "1s of O in O3Ru, bonded to Ru, and to 2 Si of the surface; its sort is unchecked against measurements", "r²SCAN": 535.99, "HSE06": 535.96, "PBEsol": 536.06}, {"member": "Si₀.₅Ge₀.₅(100), with OH on each dimer's Si and H on its Ge, on alternate sides of the row", "note": "1s of O in O3Ru, bonded to Ru, and to 2 Si of the surface; its sort is unchecked against measurements", "r²SCAN": 536.34, "HSE06": 536.32, "PBEsol": 536.35}, {"member": "Ge(100)-(2×1), with one OH and one H on each dimer, and every OH on the same side of the row", "note": "1s of O in HO4Ru, bonded to Ru, and to 2 Ge of the surface; its sort is unchecked against measurements", "r²SCAN": 535.5, "HSE06": 535.49, "PBEsol": 535.62}], "agreement": {"margin": 0.1, "all methods": {"on_each_member's_sign": {"agree": 3, "disagree": 0}, "on_each_pair's_order": {"agree": 3, "disagree": 0}}, "HSE06 against r²SCAN": {"on_each_member's_sign": {"agree": 3, "disagree": 0}, "on_each_pair's_order": {"agree": 3, "disagree": 0}, "mean_difference": -0.02, "mean_absolute_difference_as_percent_of_the_mean_size": 0.0, "mean_absolute_difference_in_changes_between_members_as_percent_of_their_mean_size": 2.4}, "PBEsol against r²SCAN": {"on_each_member's_sign": {"agree": 3, "disagree": 0}, "on_each_pair's_order": {"agree": 3, "disagree": 0}, "mean_difference": 0.0667, "mean_absolute_difference_as_percent_of_the_mean_size": 0.0, "mean_absolute_difference_in_changes_between_members_as_percent_of_their_mean_size": 13.1}}}, {"quantity": "shift from free RuO4's O bonded to Ru, in eV", "methods_and_checks": ["Plane-wave PAW DFT in VASP 6.6.1, as the difference of total energies with and without a core hole, corrected on a surface for the hole's periodic images. Each functional takes the same structure, which r²SCAN+rVV10 in our DFT code relaxed, mostly from a learned potential's proposal. Each element's binding energies are tied to one measured line, so the functionals' agreement on their size shows little, and it's their changes between members that test them. The runs have a frozen core, and on our test molecules r²SCAN's 2p shifts of Al, Si, P and S were on average 6 to 7% larger than all-electron PySCF's, by up to 0.6 eV, and some metals' were off by as large a share or more. A small shift whose initial- and final-state parts nearly cancel can be off by a larger one. A member with unlike atoms of an element gives the sort that its note names. Unless the quantity names an element, that atom can be of another element from one member to the next, as the one that binds comes first. Outside metals each face has its own zero, its vacuum level, so a change of binding energy between faces includes that of their potentials, and spectra wouldn't show it as it stands. Members can differ in their site and coverage, and their own records have the known errors."], "members": [{"member": "Si(100)-(2×1), with one OH and one H on each dimer, and every OH on the same side of the row", "note": "1s of O in O3Ru, bonded to Ru, and to 2 Si of the surface; counted from free RuO4's O bonded to Ru; its sort is unchecked against measurements", "r²SCAN": -3.33, "HSE06": -3.42, "PBEsol": -3.35}, {"member": "Si₀.₅Ge₀.₅(100), with OH on each dimer's Si and H on its Ge, on alternate sides of the row", "note": "1s of O in O3Ru, bonded to Ru, and to 2 Si of the surface; counted from free RuO4's O bonded to Ru; its sort is unchecked against measurements", "r²SCAN": -2.98, "HSE06": -3.06, "PBEsol": -3.07}, {"member": "Ge(100)-(2×1), with one OH and one H on each dimer, and every OH on the same side of the row", "note": "1s of O in HO4Ru, bonded to Ru, and to 2 Ge of the surface; counted from free RuO4's O bonded to Ru; its sort is unchecked against measurements", "r²SCAN": -3.82, "HSE06": -3.89, "PBEsol": -3.8}], "agreement": {"margin": 0.1, "all methods": {"on_each_member's_sign": {"agree": 3, "disagree": 0}, "on_each_pair's_order": {"agree": 3, "disagree": 0}}, "HSE06 against r²SCAN": {"on_each_member's_sign": {"agree": 3, "disagree": 0}, "on_each_pair's_order": {"agree": 3, "disagree": 0}, "mean_difference": -0.08, "mean_absolute_difference_as_percent_of_the_mean_size": 2.4, "mean_absolute_difference_in_changes_between_members_as_percent_of_their_mean_size": 2.4}, "PBEsol against r²SCAN": {"on_each_member's_sign": {"agree": 3, "disagree": 0}, "on_each_pair's_order": {"agree": 3, "disagree": 0}, "mean_difference": -0.03, "mean_absolute_difference_as_percent_of_the_mean_size": 1.3, "mean_absolute_difference_in_changes_between_members_as_percent_of_their_mean_size": 13.1}}}, {"quantity": "shift from the substrate's own line, of a surface atom that the species has changed, in eV", "methods_and_checks": ["Plane-wave PAW DFT in VASP 6.6.1, as the difference of total energies with and without a core hole, corrected on a surface for the hole's periodic images. Each functional takes the same structure, which r²SCAN+rVV10 in our DFT code relaxed, mostly from a learned potential's proposal. Each element's binding energies are tied to one measured line, so the functionals' agreement on their size shows little, and it's their changes between members that test them. The runs have a frozen core, and on our test molecules r²SCAN's 2p shifts of Al, Si, P and S were on average 6 to 7% larger than all-electron PySCF's, by up to 0.6 eV, and some metals' were off by as large a share or more. A small shift whose initial- and final-state parts nearly cancel can be off by a larger one. A member with unlike atoms of an element gives the sort that its note names. Unless the quantity names an element, that atom can be of another element from one member to the next, as the one that binds comes first. Outside metals each face has its own zero, its vacuum level, so a change of binding energy between faces includes that of their potentials, and spectra wouldn't show it as it stands. Members can differ in their site and coverage, and their own records have the known errors."], "members": [{"member": "Si(100)-(2×1), with one OH and one H on each dimer, and every OH on the same side of the row", "note": "2p3/2 of surface Si bonded to O and Si, and to 2 O of the species; its sort is unchecked against measurements", "r²SCAN": 2.2, "HSE06": 2.08, "PBEsol": 1.99}, {"member": "Si₀.₅Ge₀.₅(100), with OH on each dimer's Si and H on its Ge, on alternate sides of the row", "note": "2p3/2 of surface Si bonded to O and Si, and to 2 O of the species; its sort is unchecked against measurements", "r²SCAN": 2.04, "HSE06": 1.98, "PBEsol": 1.78}, {"member": "Ge(100)-(2×1), with one OH and one H on each dimer, and every OH on the same side of the row", "note": "3d5/2 of surface Ge bonded to 2 Ge, and to 2 O of the species; its sort is unchecked against measurements", "r²SCAN": 0.89, "HSE06": 0.94, "PBEsol": 0.81}], "agreement": {"margin": 0.1, "all methods": {"on_each_member's_sign": {"agree": 3, "disagree": 0}, "on_each_pair's_order": {"agree": 2, "disagree": 0, "too_close_to_tell": 1}}, "HSE06 against r²SCAN": {"on_each_member's_sign": {"agree": 3, "disagree": 0}, "on_each_pair's_order": {"agree": 2, "disagree": 0, "too_close_to_tell": 1}, "mean_difference": -0.0433, "mean_absolute_difference_as_percent_of_the_mean_size": 4.5, "mean_absolute_difference_in_changes_between_members_as_percent_of_their_mean_size": 13.0}, "PBEsol against r²SCAN": {"on_each_member's_sign": {"agree": 3, "disagree": 0}, "on_each_pair's_order": {"agree": 3, "disagree": 0}, "mean_difference": -0.183, "mean_absolute_difference_as_percent_of_the_mean_size": 10.7, "mean_absolute_difference_in_changes_between_members_as_percent_of_their_mean_size": 13.7}}}]}